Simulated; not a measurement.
{"formula": "Y2VGa6", "space_group": "P-3m1", "property": "Bader charges", "method": {"name": "r²SCAN, with Bader's analysis of the density", "program": "our DFT code", "known_error": "In our tests on over 100 crystals, our DFT code's and VASP's mean charges of an element differed by 0.01 e in the median, and by about 0.3 e at most, in perchlorates, where our DFT code's match a calculation with all the electrons."}, "notes": ["A Bader charge is not an oxidation state: in a salt it's usually smaller, and in an alloy it also counts how the atoms share the space.", "Our own script averages the atoms' charges, and gives any maximum of the density on a bond between two like atoms of a non-metal or metalloid to those atoms.", "Electrons between the atoms, as in an electride, count as an atom's unless the density has a maximum there.", "The remaining notes are on the crystal's structure and ground state.", "r²SCAN can give a metal moments that are too large, or that the real one lacks, and can choose the wrong order."], "caution": "The crystal's structure or ground state is in some doubt; see the notes after the results.", "values": {"mean_charges_e": {"Y": 1.59, "V": 0.64, "Ga": -0.64}, "mean_basin_volumes_Å3": {"Y": 16.1, "V": 14.0, "Ga": 20.2}}, "structure": {"cell": {"a": 5.86, "c": 5.641}, "sites": [["Y", "2d", "1/3", "2/3", 0.1552], ["V", "1a", 0, 0, 0], ["Ga", "6i", 0.1803, 0.8197, 0.6712]], "relaxed_in": "r²SCAN", "starting_structure": "a calculated one from the Alexandria database"}, "ground_state": {"method": "r²SCAN", "program": "our DFT code", "energy_above_hull_meV_per_atom": 99, "magnetic_order": "antiferromagnetic"}, "notes_on_the_results": {"notes": ["The remaining notes are on the crystal's structure and ground state.", "A non-collinear magnetic order, of which none was calculated, is likely to be lower.", "In its magnetic order, a distortion strains the crystal by up to 0.3% and shifts atoms by up to 0.01 Å, which is averaged out in the structure that is given."]}, "run_times": {"this_property": ["Our DFT code, r²SCAN single point with Bader charges (18 atoms, 288 k-points, spin-polarised): 45 s on 16 vCPUs (AMD EPYC)."]}}